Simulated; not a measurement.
{"formula": "In2GaNpCl6", "space_group": "R3", "property": "Mössbauer parameters", "of": {"nucleus": "237Np"}, "method": {"name": "r²SCAN", "program": "dft", "known_error": "In our tests its isomer shifts missed 6 measured ones by 6 mm/s on average, of a range of 92."}, "notes": ["The parameters are for atoms at rest. They are calculated with harder PAW data than usual. Velocities are for the γ ray of 59.54 keV. They are calculated without the U, on the structure and in the magnetic order that r²SCAN+U gave. The coupling is eQVzz, for the ground level's tabulated quadrupole moment Q of +3886 mb (Stone, IAEA, INDC(NDS)-0833, 2021).", "The isomer shift is against NpAl₂, from the density at the nucleus by a straight line that is fitted to the measured shifts of 6 sites. So few sites, of which only one is in a metal, make the known error itself unsure. The one of Np(VI) was missed by 16 mm/s when it was left out of the fit. We haven't compared this nucleus's calculated couplings with measured ones.", "Spin–orbit coupling is left out, which can move the gradients at and beside In and Np. In our tests it moved some heavy elements' by next to nothing, and Bi's in Bi₂Se₃ by over half.", "The gradients are those of the magnetic state, whose order, uneven filling of the orbitals or slight distortion can give a site a gradient or an asymmetry that the structure's symmetry forbids.", "The remaining notes are on the crystal's structure and ground state.", "The ground state's moments on neptunium are the spins alone, without the orbital moments that spin–orbit coupling brings. The real moments on neptunium, and their order, may be quite different, or they may vanish.", "With spin–orbit coupling a gap in r²SCAN+U is usually too narrow, so it needn't be nearer the real one than the gap without.", "r²SCAN+U can choose the wrong magnetic order, or give one to a crystal that really has none."], "caution": "The crystal's structure or ground state is in some doubt; see the notes after the results.", "values": {"sites": {"Np": {"isomer_shift_mm_per_s": 29, "quadrupole_coupling_mm_per_s": null}}}, "structure": {"cell": {"a": 7.864, "c": 18.312}, "sites": [["In", "3a", 0, 0, 0], ["In", "3a", 0, 0, 0.4926], ["Ga", "3a", 0, 0, 0.2243], ["Np", "3a", 0, 0, 0.7152], ["Cl", "9b", -0.0052, 0.4162, 0.4549], ["Cl", "9b", 0.0839, 0.6916, 0.2807]], "relaxed_in": "r²SCAN+U (U = 1 eV on Np)", "starting_structure": "a calculated one from the Alexandria database"}, "ground_state": {"method": "r²SCAN+U", "program": "dft", "energy_above_hull_meV_per_atom": 100, "magnetic_order": "ferromagnetic", "kind_of_order_is_decided_in_this_method": false}, "notes_on_the_results": {"notes": ["At Np the calculation gives a quadrupole coupling eQVzz of −4.26 mm/s, from Vzz = −2.18 along c and η = 0, with Vzz in 10²¹ V/m².", "No quadrupole coupling is given as a value, since the f shell may be partly filled, and this calculation can't be relied on for which of its orbitals are filled.", "No hyperfine field is given, since at Np it usually comes mostly from the 5f electrons' orbital moment, which needs spin–orbit coupling.", "The remaining notes are on the crystal's structure and ground state.", "The magnetic order is undecided, since the lowest states are too close to rank with confidence. The spins lie 7.6 Å or more apart and hardly couple, so they would be paramagnetic at all but the lowest temperatures.", "The electrons with a U may settle in several states, and this is the lowest that a search found in this cell."]}, "run_times": {"this_property": ["r²SCAN single point (10 atoms, 3×3×3 k-mesh, spin-polarised): 20 s on 4 vCPUs (Intel Xeon).", "r²SCAN single point (10 atoms, 5×5×5 k-mesh, spin-polarised): 24 s on 16 vCPUs (Intel Xeon).", "r²SCAN single point with electric field gradients (10 atoms, 5×5×5 k-mesh, spin-polarised, 800 eV cutoff): 6.1 min on 16 vCPUs (Intel Xeon).", "Together these used 1.8 vCPU-hours."]}}